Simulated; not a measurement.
{"formula": "Na2Al2Se3", "space_group": "C2/m", "property": "refractive index and optical absorption", "method": {"name": "r²SCAN by independent particles, moved to HSE06's gap, without excitons, local fields, phonons or spin–orbit coupling", "program": "dft", "known_error": "In our tests on 54 crystals with direct gaps over 1.2 eV, it missed the refractive index measured below the gap by 3% on average, while Abbe numbers were about a quarter too high, and absorption near the edge was often only half the measured."}, "notes": ["The onsets share the error of HSE06's gap. In our tests on 150 semiconductors to which it gave 1 to 4 eV, HSE06 missed the measured gap by 0.3 eV on average, and was up to about 1 eV too narrow in ionic ones.", "Coordinates of k are in the reciprocal axes of the conventional cell.", "The remaining notes are on the crystal's structure and ground state.", "The gap in r²SCAN is typically 20 to 30% too narrow, by our tests."], "values": {"refractive_index_at_long_wavelengths": 2.28, "electronic_permittivity": 5.21, "refractive_index_at_589_nm": 2.43, "refractive_index_at_589_nm_by_polarisation": {"perpendicular to the ab plane": 2.39, "along a": 2.45, "along b": 2.45}, "birefringence_at_long_wavelengths": 0.067, "birefringence_at_589_nm": 0.057, "abbe_number": 11, "onset_of_direct_absorption_at_1_per_μm_eV": 2.91, "onset_above_band_gap_eV": 0.3, "onset_of_direct_absorption_at_10_per_μm_eV": 3.43, "direct_absorption_at_589_nm_per_μm": 0, "efficiency_of_an_ideal_solar_cell_0.5_μm_thick_by_direct_absorption_percent": 5.2}, "structure": {"cell": {"a": 6.84, "b": 11.843, "c": 8.715, "beta": 105.11}, "sites": [["Na", "2a", 0, 0, 0], ["Na", "2d", 0, 0.5, 0.5], ["Na", "4g", 0, 0.3388, 0], ["Al", "8j", 0.0498, 0.1673, 0.6506], ["Se", "4i", 0.2453, 0, 0.764], ["Se", "8j", 0.2397, 0.1715, 0.2338]], "relaxed_in": "r²SCAN", "starting_structure": "a guess, made by putting other elements into another crystal's structure, and relaxing or resizing it with learned potentials"}, "ground_state": {"method": "r²SCAN", "program": "dft", "energy_above_hull_meV_per_atom": 15, "magnetic_order": "none"}, "notes_on_the_results": {"notes": ["Every transition is moved up by 0.26 eV, which makes the least direct gap 2.78 eV, as in HSE06. The band gap in HSE06 is 2.61 eV, and without phonons nothing is absorbed between the two.", "The transition across r²SCAN's least direct gap, at the zone-boundary point k = (0, 0, 0.5), is allowed: its Kane energy 2|p|²/m is 2.38 eV, as a mean over polarisations.", "Some polarisation reaches 1 per μm at 2.80 eV, and at 3.27 eV all of them do, a spread of 0.48 eV. The first polarisation lies nearly perpendicular to the ab plane and the last along a, 89° apart.", "Up to 10 eV, the mean ε₂, smoothed by 0.1 eV, has a peak of 10 at 5.6 eV.", "Sunlight (AM1.5G) offers 4.9 mA/cm² above the band gap of 2.61 eV, of which a film 500 nm thick on a mirror, with no reflection at its front, absorbs 2.5 by direct transitions. With only the radiative loss of a perfect absorber with that gap, a film's efficiency would be 5.2%."]}, "run_times": {"this_property": ["HSE06 single point with band energies (14 atoms, 30 k-points, bands at 5 k-points): 17 s on 16 vCPUs (Intel Xeon).", "r²SCAN single point with independent-particle optics (14 atoms, 48 k-points, 135 bands, k·p interpolation between the k-points): 2.2 min on 4 vCPUs (Intel Xeon).", "r²SCAN single point with independent-particle optics (14 atoms, 48 k-points, 1 k-point for the optics, 28 empty bands): 28 s on 4 vCPUs (Intel Xeon).", "Together these used 15 vCPU-minutes."]}}